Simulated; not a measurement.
{"material": "amorphous SiO₂/largely crystalline HfO₂ with an oxide layer of 75% Al and 25% Sc", "family": "dipole layers between amorphous silica and largely crystalline hafnia", "design": {"dopant": "Sc", "codopant": "Al", "share": 75}, "added_cations_1e14_per_cm2": {"Al": 5.44, "Sc": 1.81}, "method": "Learned potentials made this structure. NEP89 quenched the two films, and PET-MAD relaxed them, and then, with every mass set to 25 u, melted the middle of the stack at 5000 K, held it at 3200 K for 4.5 ps, cooled it to 1400 K in 9 ps and then to 100 K, and relaxed it. r²SCAN at 500 eV (PAW, Γ point, dipole correction) then relaxed it for up to 12 steps, towards 0.12 eV/Å. Atoms tagged 0 stayed where the potentials put them, and those tagged 2 moved as one body. The undoped stacks' and crystalline oxides' values were calculated beforehand in the DFT code, with the same PAW files. A threshold shift is the vacuum step of a blank, which is the same stack with a layer of HfO₂, less this stack's.", "check_against_measurements": "This method missed its check: for six elements, differences between mean shifts were 0.32 V off, where 0.25 was allowed and predicting no change gives 0.44. That supports a large change's direction, and not its size. The other quantities are unchecked. Measured with Al alone, in other stacks: +40 mV for each 10¹⁴/cm² (Suarez-Segovia et al., IEEE Electron Device Letters), and +0.12 V for 0.56 nm of its oxide (Zheng et al., IEEE Transactions on Electron Devices, 2022). Measured with Sc alone, in other stacks: −0.05 V for a whole film of its oxide, with fixed charge taken out (Adachi et al., ECS Transactions 11(4), 157, 2007).", "limits": "There is no silicon channel, gate metal or fixed charge, and the layer was put at the interface by hand. The potentials have no explicit long-range electrostatics. PET-MAD's energies favour large dipoles more than r²SCAN's do, so it probably exaggerates differences between layers. The slab's free faces can set its gap. The melt's height is fixed by an assumed volume for each oxide, which the added thickness mostly repeats.", "note": "This is one small glass. Its step scatters from glass to glass by 0.6 to 1.2 V, depending on the layer, so only the mean of many is a prediction. A state's shares are as the DFT code divides it among the atoms, and another division would give other shares.", "zero_of_the_shifts": "The blank only adds HfO₂ to HfO₂, which should shift nothing, yet its vacuum step lies 0.26 ± 0.05 V from that of the stack with no layer, for an unknown cause. So the zero of these shifts is unsure by about that much, and those from the blank were mostly more negative than the measured ones.", "threshold_shift_of_all_cells_V": {"mean": 0.098, "standard_error": 0.076, "cells": 128, "mean_from_the_stack_with_no_layer": 0.363}, "r2SCAN": {"vacuum_step_hafnia_less_silica_eV": -2.737, "slab_gap_eV": 3.63, "highest_filled_state_shares": {"O": 0.95, "Si": 0.03, "Hf": 0.0, "Al": 0.0, "Sc": 0.01}, "lowest_empty_state_shares": {"O": 0.4, "Si": 0.0, "Hf": 0.6, "Al": 0.0, "Sc": 0.0}, "threshold_shift_V": 1.647, "largest_force_left_eV_per_angstrom": 0.107, "dopants": {"Al": {"effective_coordination_number": 4.21, "oxygen_bond_angstrom": 1.796, "share_of_its_oxygens_on_Si": 0.19, "share_of_its_oxygens_on_Hf": 0.76}, "Sc": {"effective_coordination_number": 3.99, "oxygen_bond_angstrom": 2.017, "share_of_its_oxygens_on_Si": 0.67, "share_of_its_oxygens_on_Hf": 0.33}}, "Si_O_Si_bridges": 44, "oxygens_on_one_Si": 8, "O_O_bonds": 0}, "structure_from_the_learned_potentials": {"cell_angstrom": [10.5, 10.5, 29.0], "elements": "O O O Si O O Si Si O O O O O O Si O O Si Si O O O Si O O Si Si Si Si O O O Si Si O O O O O O O O O Si O Si O O O O O O Si Si Si O Si O Si O Si O O Si O Si Si O O O O O O O Hf Hf O O O Hf O O O Hf O Hf Hf O O O O Hf O Hf O O Hf O Hf O Hf O O Hf O Hf O O O O O O Hf O O O O Hf Hf Hf O O O O O Hf O Hf O O O Hf Hf Hf O O Hf O Hf O O O O O O O O Al Sc O O O O O Al Al O Sc O O Al Al O Al", "tags": "01010100010011000111100111110000001010000111001100110011100000001111001121211112211112222111111121111222212212222111221122211112121121122122112111111111111111111111", "positions_angstrom": [[1.491, 1.993, 8.969], [2.173, 4.266, 10.411], [9.067, 2.102, 5.463], [4.89, 9.098, 11.98], [9.126, 8.83, 7.621], [2.491, 5.78, 12.757], [10.117, 4.784, 8.345], [3.852, 3.66, 6.632], [1.049, 8.034, 7.688], [4.973, 8.589, 10.411], [8.272, 7.332, 5.62], [5.706, 0.946, 8.19], [7.186, 2.256, 9.85], [0.425, 10.171, 8.755], [5.2, 6.271, 7.247], [8.322, 10.027, 5.426], [3.523, 3.583, 8.192], [0.9, 0.716, 9.848], [1.838, 4.544, 11.973], [0.23, 4.58, 12.251], [8.986, 9.365, 11.986], [2.605, 4.09, 5.72], [10.39, 8.672, 8.623], [1.861, 10.345, 10.884], [9.031, 6.566, 12.053], [7.237, 2.683, 11.441], [8.692, 0.274, 11.232], [9.416, 4.98, 11.443], [1.323, 4.971, 6.094], [8.034, 4.657, 5.817], [4.728, 7.453, 6.241], [4.507, 6.543, 8.694], [7.152, 0.854, 8.941], [3.943, 8.838, 6.537], [2.519, 7.805, 10.188], [4.949, 4.838, 6.542], [9.893, 4.954, 9.91], [9.481, 3.463, 7.641], [6.614, 1.457, 5.744], [8.233, 0.871, 7.722], [0.058, 4.29, 5.355], [7.697, 10.271, 10.011], [2.266, 3.154, 12.787], [3.924, 7.921, 9.363], [1.112, 4.947, 7.722], [1.286, 8.006, 6.075], [10.055, 1.035, 10.721], [3.667, 2.141, 10.451], [4.82, 10.1, 6.11], [6.773, 6.34, 7.508], [8.138, 4.055, 11.636], [9.964, 7.935, 9.988], [9.26, 3.594, 6.024], [5.319, 1.043, 6.6], [2.744, 3.004, 9.491], [3.324, 8.8, 12.475], [1.96, 3.048, 14.417], [9.29, 6.03, 7.705], [9.034, 8.709, 5.996], [0.013, 8.662, 5.347], [8.076, 6.075, 6.624], [2.578, 8.879, 5.686], [1.52, 6.485, 5.597], [8.101, 0.973, 6.099], [5.472, 9.449, 15.506], [2.115, 8.802, 11.414], [9.799, 8.027, 11.61], [0.814, 8.164, 12.156], [3.565, 8.89, 8.116], [4.25, 2.17, 6.204], [3.431, 2.345, 14.72], [5.065, 0.17, 12.186], [6.985, 5.295, 22.947], [2.724, 3.869, 19.882], [4.273, 5.532, 23.047], [4.537, 9.011, 19.276], [7.071, 6.968, 15.137], [5.943, 5.906, 18.157], [1.757, 4.481, 15.194], [4.39, 1.629, 23.086], [8.297, 0.18, 23.089], [3.609, 7.062, 19.62], [0.586, 10.26, 19.696], [9.401, 9.182, 19.023], [9.479, 2.783, 16.928], [7.055, 7.222, 22.26], [1.491, 3.488, 21.478], [5.352, 7.245, 23.48], [0.071, 3.412, 23.066], [1.095, 2.021, 18.265], [3.173, 8.605, 17.664], [1.683, 0.095, 17.872], [8.237, 0.738, 15.436], [7.085, 10.29, 16.649], [8.401, 1.26, 20.723], [5.671, 3.512, 19.591], [9.648, 9.002, 22.882], [2.991, 5.288, 17.74], [4.433, 5.245, 19.164], [0.575, 4.663, 18.201], [9.537, 2.072, 19.01], [8.114, 7.98, 23.653], [8.4, 6.105, 21.116], [9.263, 5.032, 22.64], [5.78, 1.879, 21.653], [4.938, 1.76, 18.928], [2.804, 2.039, 22.004], [4.983, 5.319, 21.232], [0.554, 8.691, 17.828], [2.419, 4.945, 22.484], [3.068, 10.421, 23.246], [8.572, 8.936, 21.171], [6.475, 3.801, 21.498], [8.657, 3.743, 19.608], [3.358, 9.363, 20.986], [3.397, 0.403, 19.055], [10.346, 6.692, 23.126], [4.263, 8.859, 22.716], [10.216, 4.615, 16.169], [7.319, 7.045, 17.329], [4.72, 3.579, 23.561], [5.581, 10.44, 23.206], [8.108, 3.219, 22.545], [3.108, 0.208, 16.314], [0.745, 6.938, 19.734], [9.498, 5.577, 19.318], [5.61, 1.312, 17.057], [9.474, 1.724, 22.423], [1.964, 8.594, 15.091], [0.295, 0.274, 23.034], [9.546, 7.986, 14.247], [1.908, 6.97, 18.108], [6.917, 0.039, 21.58], [0.062, 8.629, 15.764], [7.991, 1.397, 12.151], [2.966, 7.272, 22.942], [1.777, 0.143, 21.513], [8.522, 7.382, 18.984], [1.383, 6.75, 21.735], [5.888, 8.693, 21.313], [0.338, 1.946, 20.847], [0.145, 5.006, 21.089], [0.925, 8.718, 21.849], [8.554, 8.768, 16.84], [6.12, 8.671, 17.994], [0.528, 2.364, 14.756], [0.299, 0.135, 16.276], [8.525, 6.62, 14.116], [4.241, 1.934, 12.272], [3.573, 2.732, 17.583], [9.189, 5.122, 14.604], [5.847, 8.175, 12.893], [0.828, 6.623, 16.274], [8.806, 5.59, 17.308], [3.587, 9.008, 15.871], [4.012, 1.687, 16.22], [5.874, 0.171, 19.693], [2.354, 6.53, 14.586], [8.53, 0.387, 18.305], [4.12, 7.32, 15.196], [5.674, 7.915, 14.579], [9.803, 1.493, 15.723], [5.854, 2.978, 12.167], [2.096, 3.625, 18.225]]}, "structure_after_r2SCAN": {"cell_angstrom": [10.5, 10.5, 29.0], "elements": "O O O Si O O Si Si O O O O O O Si O O Si Si O O O Si O O Si Si Si Si O O O Si Si O O O O O O O O O Si O Si O O O O O O Si Si Si O Si O Si O Si O O Si O Si Si O O O O O O O Hf Hf O O O Hf O O O Hf O Hf Hf O O O O Hf O Hf O O Hf O Hf O Hf O O Hf O Hf O O O O O O Hf O O O O Hf Hf Hf O O O O O Hf O Hf O O O Hf Hf Hf O O Hf O Hf O O O O O O O O Al Sc O O O O O Al Al O Sc O O Al Al O Al", "tags": "01010100010011000111100111110000001010000111001100110011100000001111001121211112211112222111111121111222212212222111221122211112121121122122112111111111111111111111", "positions_angstrom": [[1.491, 1.993, 8.969], [2.273, 4.201, 10.379], [9.067, 2.102, 5.463], [5.038, 9.025, 11.91], [9.126, 8.83, 7.621], [2.628, 5.636, 12.714], [10.117, 4.784, 8.345], [3.852, 3.66, 6.632], [1.049, 8.034, 7.688], [5.049, 8.587, 10.331], [8.272, 7.332, 5.62], [5.706, 0.946, 8.19], [7.213, 2.245, 9.859], [0.432, 10.165, 8.77], [5.2, 6.271, 7.247], [8.322, 10.027, 5.426], [3.523, 3.583, 8.192], [0.936, 0.701, 9.854], [1.965, 4.408, 11.934], [0.363, 4.406, 12.209], [9.026, 9.305, 11.996], [2.605, 4.09, 5.72], [10.39, 8.672, 8.623], [1.946, 10.354, 10.867], [9.196, 6.457, 12.047], [7.309, 2.644, 11.449], [8.727, 0.222, 11.236], [9.545, 4.872, 11.435], [1.323, 4.971, 6.094], [8.034, 4.657, 5.817], [4.728, 7.453, 6.241], [4.507, 6.543, 8.694], [7.152, 0.854, 8.941], [3.943, 8.838, 6.537], [2.576, 7.789, 10.194], [4.949, 4.838, 6.542], [9.97, 4.919, 9.91], [9.481, 3.463, 7.641], [6.614, 1.457, 5.744], [8.233, 0.871, 7.722], [0.058, 4.29, 5.355], [7.727, 10.266, 10.006], [2.462, 3.006, 12.694], [3.952, 7.921, 9.341], [1.112, 4.947, 7.722], [1.286, 8.006, 6.075], [10.105, 0.984, 10.76], [3.75, 2.04, 10.36], [4.82, 10.1, 6.11], [6.773, 6.34, 7.508], [8.247, 3.988, 11.661], [10.005, 7.916, 9.996], [9.26, 3.594, 6.024], [5.319, 1.043, 6.6], [2.795, 2.932, 9.461], [3.463, 8.815, 12.424], [2.241, 2.754, 14.302], [9.29, 6.03, 7.705], [9.034, 8.709, 5.996], [0.013, 8.662, 5.347], [8.076, 6.075, 6.624], [2.578, 8.879, 5.686], [1.52, 6.485, 5.597], [8.101, 0.973, 6.099], [5.841, 9.126, 15.382], [2.219, 8.82, 11.397], [9.896, 7.997, 11.621], [0.916, 8.193, 12.131], [3.565, 8.89, 8.116], [4.25, 2.17, 6.204], [3.698, 2.015, 14.534], [5.307, 0.08, 12.148], [7.459, 4.935, 22.752], [3.162, 3.492, 19.662], [4.747, 5.172, 22.851], [4.969, 8.675, 19.096], [7.4, 6.689, 14.972], [6.327, 5.575, 17.972], [2.092, 4.141, 15.149], [4.864, 1.269, 22.891], [8.771, -0.18, 22.893], [4.018, 6.706, 19.46], [0.969, 9.94, 19.529], [9.806, 8.837, 18.862], [9.805, 2.415, 16.791], [7.529, 6.862, 22.065], [1.965, 3.128, 21.282], [5.826, 6.885, 23.284], [0.545, 3.052, 22.871], [1.512, 1.684, 18.059], [3.605, 8.296, 17.518], [2.08, -0.236, 17.688], [8.598, 0.376, 15.255], [7.467, 9.954, 16.493], [8.868, 0.881, 20.541], [6.076, 3.154, 19.41], [10.122, 8.643, 22.686], [3.37, 4.973, 17.559], [4.836, 4.886, 18.979], [0.945, 4.264, 18.031], [9.958, 1.719, 18.835], [8.588, 7.62, 23.458], [8.874, 5.745, 20.92], [9.738, 4.672, 22.445], [6.254, 1.519, 21.458], [5.311, 1.424, 18.744], [3.278, 1.679, 21.809], [5.458, 4.959, 21.036], [0.981, 8.377, 17.678], [2.893, 4.585, 22.288], [3.542, 10.061, 23.05], [9.046, 8.576, 20.976], [6.949, 3.441, 21.303], [9.064, 3.373, 19.5], [3.819, 8.993, 20.808], [3.767, 0.084, 18.923], [10.821, 6.332, 22.931], [4.737, 8.499, 22.521], [10.538, 4.258, 16.026], [7.72, 6.69, 17.156], [5.195, 3.22, 23.366], [6.055, 10.08, 23.011], [8.582, 2.859, 22.35], [3.506, -0.107, 16.15], [1.173, 6.583, 19.552], [9.918, 5.217, 19.146], [5.999, 0.974, 16.879], [9.949, 1.364, 22.228], [2.331, 8.255, 15.031], [0.77, -0.086, 22.838], [9.85, 7.731, 14.128], [2.33, 6.674, 17.946], [7.391, -0.321, 21.385], [0.404, 8.314, 15.633], [8.046, 1.357, 12.16], [3.44, 6.912, 22.747], [2.251, -0.217, 21.318], [8.955, 7.025, 18.797], [1.857, 6.39, 21.539], [6.362, 8.333, 21.118], [0.801, 1.608, 20.658], [0.616, 4.642, 20.896], [1.399, 8.359, 21.654], [8.958, 8.421, 16.691], [6.558, 8.319, 17.849], [0.808, 2.073, 14.614], [0.667, -0.183, 16.117], [8.854, 6.352, 13.978], [4.378, 1.798, 12.161], [3.982, 2.413, 17.368], [9.51, 4.864, 14.508], [5.987, 8.014, 12.738], [1.146, 6.295, 16.166], [9.145, 5.191, 17.186], [3.976, 8.692, 15.723], [4.411, 1.366, 16.008], [6.274, -0.159, 19.504], [2.699, 6.214, 14.577], [8.93, 0.04, 18.128], [4.491, 7.002, 15.072], [6.004, 7.625, 14.399], [10.133, 1.146, 15.576], [5.924, 2.954, 12.166], [2.497, 3.295, 18.003]]}, "run_times": ["melt and quench of 2 cells with the learned potential PET-MAD, 64 runs (164 atoms): 2,439 to 7,395 s each on 4 vCPUs (AMD EPYC, Intel Xeon).", "r²SCAN relaxation, 128 runs (164 atoms): 96 to 941 s each on 16 vCPUs (AMD EPYC, Intel Xeon).", "HSE06 single point, 4 runs (164 atoms): 360 to 808 s each on 16 vCPUs (AMD EPYC, Intel Xeon)."]}